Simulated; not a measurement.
{"formula": "ZnIn2SnP4", "space_group": "I-42m", "property": "vacancy", "of": {"defect": "In vacancy", "ends_as": "P on In's site beside a vacancy of P", "charge": 0}, "method": {"name": "r²SCAN supercell, relaxed in a fixed cell", "program": "dft", "known_error": "In 25 pure metals the vacancy's energy was 0.3 eV from the measured one on average and up to 1.1 eV off, and five vacancies other than O's in compounds with a gap were 0.2 to 1.1 eV too low; no alloy or metallic compound was checked, and of magnetic compounds only two oxides, whose O vacancies were 0.3 and 0.9 eV too high."}, "notes": ["It is in a supercell of 64 atoms that repeats every 11.6 Å.", "In the compound the chemical potential of In is at most its element's, and wherever it is lower, the vacancy costs less by as much.", "Only the neutral defect was calculated, though in a crystal with a gap a charged one may cost less.", "The values leave out spin–orbit coupling."], "structure": {"cell": {"a": 5.775, "c": 11.587}, "sites": [["Zn", "2a", 0, 0, 0], ["In", "4d", 0, 0.5, 0.25], ["Sn", "2b", 0, 0, 0.5], ["P", "8i", 0.2401, 0.2401, 0.1189]], "relaxed_in": "r²SCAN", "starting_structure": "a calculated one, made by putting other elements into a structure from the Materials Project or the Crystallography Open Database and relaxing it with the learned potential PET-OMat"}, "values": {"formation_energy_with_its_atom_put_in_its_element_eV": 3.37, "the_same_with_no_atom_moved_eV": 4.62, "element_as": "tetragonal In (space group I4/mmm)", "change_of_net_moment_muB": 0.9}, "ground_state": {"method": "r²SCAN", "program": "dft", "energy_above_hull_meV_per_atom": 8, "magnetic_order": "none"}, "notes_on_the_results": {"notes": ["Relaxing moves the nearest atoms: 4 P by 0.22 to 2.47 Å inwards. One P atom moves into the empty site and leaves its own, so the defect is an antisite beside a vacancy of P. The distances that shorten by 0.4 Å or more, to under 3.6 Å, are 2 P–P from 4.19 to 2.27 Å, 1 P–P from 4.09 to 2.30 Å and 1 In–Sn from 4.09 to 3.31 Å.", "The crystal's gap in r²SCAN is 1.08 eV, and the vacancy leaves 1.0 electrons in levels about 0.2 eV under the conduction band. In so small a cell, the vacancy's energy can lie 0.5 eV from a lone one's.", "A learned potential (PET-OMat) gave DFT its first guess. It also pushed the atoms around this vacancy to look for other minima, and the lowest that it reached in that way led DFT to the form that counts. Such a search can miss a still lower one. Three further starting structures for DFT had a new bond between two of the vacancy's anions, or one anion moved into the empty site. Those gave no clearly lower form. Also relaxed: the same site from the undistorted crystal, 1.14 eV higher (its largest move is P's 0.17 Å).", "The remaining notes are on the crystal's structure and ground state.", "At its size, the gap in r²SCAN is typically 20 to 40% too narrow, by our tests, and can be under half the real one."]}, "run_times": {"this_property": ["The learned potential PET-OMat, relaxations of a supercell with a vacancy (63 atoms, 1 defect position): 28 s on 16 vCPUs (Intel Xeon).", "r²SCAN relaxation in a fixed cell, 11 runs (9 k-points): from 24 s (63 atoms, 5 steps) to 2.1 min (63 atoms, spin-polarised, 6 steps) on 16 vCPUs (AMD EPYC), summing to 13 min.", "r²SCAN single point, 16 runs (63 atoms, spin-polarised): from 27 s to 3.1 min (both of those: 9 k-points) on 16 vCPUs (AMD EPYC), summing to 20 min.", "r²SCAN single point, 2 runs (8 atoms): 6 s (72 k-points) and 9 s (128 k-points) on 4 vCPUs (AMD EPYC).", "Together these used 9.0 vCPU-hours.", "Its runs, timed or not, include those on the perfect crystal, but not any shared ones behind its element's energy."]}}